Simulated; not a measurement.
{"formula": "Pd5SbAs", "space_group": "P4/mmm", "property": "surface energy and work function", "of": {"face": "(1 0 0)", "terminations": ["Pd3As, with Pd2Sb at 2.02 Å beneath it as cut", "Pd2Sb, with Pd3As at 2.02 Å beneath it as cut"]}, "method": {"name": "r²SCAN on a slab", "program": "dft", "known_error": "In our r²SCAN tests, work functions were 0.2 eV too low on average and up to 0.7 (37 faces of 16 crystals), and five elements' mean surface energies within 21% of measurement; compounds' are untested."}, "notes": ["The surface stress is rough: in our test on one face of a metal, it went from 0.8 to 1.9 N/m with the mesh and the thickness.", "The cut breaks 21.1 Pd–Pd (2.86 to 2.87 Å), 14.1 Pd–Sb (2.86 to 2.87 Å) and 7.0 Pd–As (2.51 Å) bonds per nm², for the two new faces together.", "The slab's two sides differ, so its energy and stress are their means, and any pair of numbers is in the order of the terminations.", "The slab is bare and stoichiometric. A learned potential (PET-OMat) chose its cut and starting positions, from which r²SCAN relaxed it, with its middle held. A reconstruction may have been missed, and no other thickness was tried.", "The values leave out spin–orbit coupling."], "caution": "The crystal's structure or ground state is in some doubt; see the notes after the results.", "values": {"mean_surface_energy_J_per_m2": 1.04, "work_function_eV": [4.79, 4.44], "mean_tensile_surface_stress_averaged_over_directions_N_per_m": 0.8, "outer_atoms_move_out_from_slab_middle_A": [{"Pd": -0.15, "As": 0.03}, {"Pd": -0.08, "Sb": -0.02}]}, "structure": {"cell": {"a": 4.043, "c": 7.035}, "sites": [["Pd", "1a", 0, 0, 0], ["Pd", "4i", 0, 0.5, 0.2893], ["Sb", "1c", 0.5, 0.5, 0], ["As", "1b", 0, 0, 0.5]], "relaxed_in": "r²SCAN", "starting_structure": "a calculated one from the Alexandria database", "slab": {"atoms": 28, "thickness_A": 16.2, "surface_cell": {"a": 4.04, "b": 7.04, "gamma": 90.0}}}, "ground_state": {"method": "r²SCAN", "program": "dft", "energy_above_hull_meV_per_atom": 13, "magnetic_order": "none"}, "notes_on_the_results": {"notes": ["Another cut of this face gives 1.04 J/m².", "The remaining notes are on the crystal's structure and ground state.", "Learned potentials relaxed some other structures of this formula and put them higher, and DFT didn't calculate them, so one may still be lower."]}, "run_times": {"this_property": ["The learned potential PET-OMat, first guess at the structure, which DFT may not use (7 atoms): 10 s on 4 vCPUs (Intel Xeon).", "The learned potential PET-OMat, screening and relaxations of candidate slabs, 3 runs (at most 112 atoms): from 41 s (1 face) to 4.0 min (13 faces) on 16 vCPUs (AMD EPYC), summing to 5.7 min.", "r²SCAN relaxation in a fixed cell, 5 runs (cell with vacuum): from 32 s (28 atoms, 49 k-points, 5 steps) to 92 s (28 atoms, 49 k-points, 7 steps) on 16 vCPUs (Intel Xeon), summing to 5.3 min.", "r²SCAN single point, 7 runs: from 21 s (14 atoms, 952 k-points) to 2.9 min (56 atoms, 56 k-points, cell with vacuum) on 16 vCPUs (Intel Xeon), summing to 8.1 min.", "r²SCAN single point, 2 runs (7 atoms): 59 s (1,904 k-points) and 1.7 min (1,800 k-points) on 4 vCPUs (Intel Xeon).", "Together these used 5.3 vCPU-hours.", "These runs were for 5 cuts of its faces together."]}}